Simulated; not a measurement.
{"formula": "LiCu5Br6", "space_group": "P3m1", "property": "band gap", "method": {"name": "HSE06, without phonons or spin–orbit coupling, but for the values that name the coupling", "program": "dft", "known_error": "In our tests on 80 compounds of Cu or Ag, HSE06 missed the measured gap by 0.35 eV on average, and was usually too narrow."}, "notes": ["The remaining notes are on the crystal's structure and ground state.", "r²SCAN binds monovalent Cu in halides too weakly against divalent Cu and the metal, by 0.3 to 0.5 eV for each Cu atom in our tests against measurement. So it makes the real CuCl, CuBr and CuI unstable, and halides with less Cu too stable."], "values": {"band_gap_eV": 2.75, "gap_type": "direct", "valence_top_at": "Γ", "conduction_bottom_at": "Γ", "least_direct_gap_eV": 2.75, "band_gap_with_spin_orbit_eV": 2.73}, "structure": {"cell": {"a": 3.931, "c": 19.708}, "sites": [["Li", "1a", 0, 0, 0], ["Cu", "1a", 0, 0, 0.3232], ["Cu", "1a", 0, 0, 0.6587], ["Cu", "1b", "1/3", "2/3", 0.2549], ["Cu", "1b", "1/3", "2/3", 0.5906], ["Cu", "1c", "2/3", "1/3", 0.9143], ["Br", "1a", 0, 0, 0.1992], ["Br", "1a", 0, 0, 0.5347], ["Br", "1a", 0, 0, 0.87], ["Br", "1b", "1/3", "2/3", 0.3789], ["Br", "1b", "1/3", "2/3", 0.7145], ["Br", "1c", "2/3", "1/3", 0.0404]], "relaxed_in": "r²SCAN+rVV10", "starting_structure": "a calculated one, made by putting other elements into a structure from the Materials Project or the Crystallography Open Database and relaxing it with the learned potential PET-OMat"}, "ground_state": {"method": "r²SCAN+rVV10", "program": "dft", "energy_above_hull_meV_per_atom": 57, "band_gap_eV": 1.46, "magnetic_order": "none"}, "notes_on_the_results": {"notes": ["The gap with spin–orbit coupling is HSE06's, less the 0.02 eV that the coupling takes from the gap in r²SCAN on this structure."]}, "run_times": {"this_property": ["HSE06 single point with band energies (12 atoms, 98 k-points, bands at 4 k-points): 2.4 min on 16 vCPUs (Intel Xeon).", "r²SCAN single point, 2 runs (12 atoms): 12 s (36 k-points) and 31 s (200 k-points) on 4 vCPUs (Intel Xeon).", "r²SCAN single point with band energies, 2 runs (12 atoms, 36 k-points): 13 s (bands at 3 k-points) and 39 s (bands at 55 k-points) on 4 vCPUs (Intel Xeon).", "r²SCAN+SOC single point with band energies (12 atoms, 36 k-points, with a search for the band edges over many further k-points): 74 s on 16 vCPUs (Intel Xeon).", "Together these used 65 vCPU-minutes.", "Of these, the runs added for a study of the band edges with spin–orbit coupling (methods run: r²SCAN, r²SCAN+SOC) used 26 vCPU-minutes.", "A calculation may also rest on runs that weren't added for it."]}}